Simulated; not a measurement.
{"fragment": "CHCNH", "formula": "C2H2N", "face": "Rh(111)", "about": "Part of a network of reactions for the thermal atomic layer deposition of Rh on itself. The slab was cut from the crystal at rev-vdW-DF2's lattice (a = 3.811 Å), and is 6.6 Å thick, with its lowest 50% of atoms held. In rev-vdW-DF2's tests of this slab with Cl, CO and an adatom, a finer k-mesh than the energies' moved an energy of adsorption by up to 0.01 eV (0.6%), a wider cell (where the site was the same) by 0.04 eV (2.1%), and more held layers by 0.06 eV (3.0%), where the percentages are of those energies' mean size. The clean slab has no moment in rev-vdW-DF2, but r²SCAN+rVV10 has a magnetic state that is 3 meV an atom lower, which isn't used.", "method": "Plane-wave PAW DFT. rev-vdW-DF2 made the structures and vibrations, from starts that learned potentials proposed, and r²SCAN+rVV10, optB88-vdW and RPBE are single points on those structures. optB88-vdW is close kin to rev-vdW-DF2, so their agreement shows little, and RPBE has no dispersion, so it binds large fragments too weakly. A star marks what is adsorbed. Each fragment is alone in its cell on a clean face, where a film that grows is crowded and rough. Energies are electronic, with no zero-point energy unless they say so. The slab is Rh64, with its lowest 32 atoms held, in a cell of 1.01 nm² by 22.5 Å, with a dipole correction. Its k-mesh is 2×2 shifted for structures and 3×3 shifted for energies, which are extrapolated from a Gaussian smearing of 0.2 eV. Each energy had a search for lower electronic states. rev-vdW-DF2's also tested for a magnet, and the other methods have spin only where it found one. Free molecules and solids were relaxed in rev-vdW-DF2 too, in cells and meshes of their own, and each method has one cutoff for them and the slab. Atoms count as bonded within 1.22 times the sum of their covalent radii plus 0.1 Å, and hollows of different stacking aren't told apart. Wavenumbers are with the slab held still, so by the reduced mass the stretch of a bond to one of its atoms is too low, by up to about half where that atom is much the lighter.", "search": "The learned potential PET-MAD relaxed 112 starts, which were made by docking it at random sites. It then tried 64 changes to the lowest. Another learned potential relaxed 144 more starts. DFT relaxed 5 of the proposed structures.", "known_errors": ["Against 9 binding energies of H, O and small molecules on Ru, Rh and Ir, derived from measurements, the mean absolute error was 0.33 eV (29% of the mean size) in rev-vdW-DF2, 0.49 (43%) in r²SCAN+rVV10, 0.33 (29%) in optB88-vdW and 0.29 (25%) in RPBE. In rev-vdW-DF2, all of them were too strong. RPBE's error is mostly that of NH₃ and two alkanes, which it binds too weakly or not at all. In rev-vdW-DF2, 7 differences between them of over 0.2 eV (0.61 on average) were 25% off, and 100% had the right sign. So rev-vdW-DF2 missed our pass mark (0.2 eV and 25%, with differences under 50% off and 85% right in sign). Trends between faces are barely tested. No measured case had a halogen, a precursor or a large ligand, or was on Mo or a compound.", "A random 75 early fragments were searched again, about three times as hard and from another seed. In rev-vdW-DF2 that found a state over 0.1 eV lower (3% of a mean formation energy) in 6 of them, by at most 0.8 eV. The larger ones among them had had about 50 to 65 starts on PET-MAD, where later ones have 112."], "formation_energy_eV": {"reaction": "2 CH4(g) + NH3(g) → CHCNH* + 4.5 H2(g)", "rev-vdW-DF2": 2.59, "r²SCAN+rVV10": 2.82, "optB88-vdW": 2.65, "RPBE": 3.73, "range": "1.14 eV, 39% of their mean size (0.23 eV without RPBE)", "signs": "agree"}, "in_rev-vdW-DF2": {"bonded": "C to 2 Rh (×2); N to 1 Rh", "bonds_to_the_slab_Å": {"C1–Rh(s)": [2.04, 2.12], "C3–Rh(s)": [2.0, 2.17], "N4–Rh(s)": [2.06]}, "own_bonds_Å": {"C1–H2": 1.1, "C1–C3": 1.42, "C3–N4": 1.33, "N4–H5": 1.03}, "bader_charge_e": -0.44, "bader_charges_e": {"C1": -0.2, "H2": 0.08, "C3": 0.32, "N4": -1.02, "H5": 0.38}, "work_function_eV": {"clean": 5.43, "with_it": 4.94}, "d_band_centre_of_the_bonded_atoms_when_clean_eV": -1.77, "largest_move_of_a_slab_atom_Å": 0.19, "wavenumbers_cm-1": "157 207 290 335 408 473 527 603 694 958 978 1124 1382 3007 3330", "poses_and_their_eV_above_it_on_the_structures_mesh": [["C to 2 Rh (×2); N to 1 Rh", 0.0], ["C to 2 Rh (×2); N to 2 Rh", 0.03], ["C to 2 Rh (×2); N to 1 Rh", 0.04], ["C to 2 Rh; C to 1 Rh", 0.33]], "structure_Å": "C1 0.00 0.00 1.68; H2 -0.58 -0.25 2.58; C3 1.41 -0.09 1.55; N4 2.47 -0.75 2.02; H5 2.32 -1.44 2.77; Rh(s) 0.40 -1.28 0.04; Rh(s) -0.87 1.08 0.19; Rh(s) 1.84 1.13 0.03; Rh(s) 3.21 -1.26 0.16"}, "run_times": ["a search for a fragment's poses with the learned potential PET-MAD (69 atoms): 374 s on 16 vCPUs (AMD EPYC).", "relaxations with a learned potential, and not DFT (69 atoms): 10 s on one shared H100.", "rev-vdW-DF2 relaxation of a slab, 6 runs (64 to 69 atoms): 27 to 256 s each on 16 vCPUs (AMD EPYC).", "rev-vdW-DF2 single point on a slab, with a search for lower electronic states, 4 runs (64 to 69 atoms): 21 to 364 s each on 16 vCPUs (AMD EPYC).", "r²SCAN+rVV10 single point on a slab, with a search for lower electronic states, 2 runs (64 to 69 atoms): 103 to 232 s each on 16 vCPUs (AMD EPYC).", "optB88-vdW single point on a slab, with a search for lower electronic states, 2 runs (64 to 69 atoms): 43 to 83 s each on 16 vCPUs (AMD EPYC).", "RPBE single point on a slab, with a search for lower electronic states, 2 runs (64 to 69 atoms): 26 to 64 s each on 16 vCPUs (AMD EPYC).", "rev-vdW-DF2 force constants of an adsorbate by finite differences in the DFT code (69 atoms): 385 s on 16 vCPUs (AMD EPYC)."]}